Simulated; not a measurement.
{"formula": "PbMgMn2Cl8", "space_group": "P2/m", "property": "relaxed structure and formation energy", "method": {"name": "r²SCAN+U+rVV10 (U = 1.7 eV on Mn)", "program": "dft", "known_error": "On oxides and halides with a U in our tests, it missed measured formation enthalpies by 0.03 eV per atom and volumes by 2% on average. Its competing phases and elements may have used any of our builds. Put on one zero, their energies agreed within 0.13 meV per atom in nine of ten, but about one magnetic run in fifty ended in another state."}, "notes": ["A learned potential took the relaxation's first steps, and DFT finished it. No distortion of lower symmetry was looked for, except any that an order of spins or orbitals brings, so the crystal may be unstable against one.", "The values with spin–orbit coupling rest on a further run, with no atom moved and the spins started along c. All the others leave it out. In our tests on four compounds of Pb, formation energies lay 0.12 eV per atom below measured enthalpies on average without the coupling, and 0.03 below with it.", "The hull is built from a list of measured and predicted phases of these elements, in the same method. Most of those were relaxed by a learned potential and then loosely by DFT, which in a few left the potential's cell as it was.", "The energies of the metals with a U, and of O₂, F₂ and Cl₂, each have a shift that is fitted to measured formation enthalpies.", "A label such as Cl1 counts that element's sites, in the structure's order.", "The formation energy is relative to fcc Pb, hcp Mg, Mn's fitted energy and Cl₂'s fitted energy.", "Our list of phases has no other structure of this formula, so none was compared.", "Its gap is called direct or indirect in the zone of the magnetic cell, which is twice as large as the crystal's primitive cell and folds its bands.", "In our tests on five chlorides and bromides, the gap in r²SCAN with a U was up to 1.5 eV too narrow.", "With spin–orbit coupling a gap in r²SCAN+U+rVV10 is usually too narrow, so it needn't be nearer the real one than the gap without.", "r²SCAN+U+rVV10 can choose the wrong magnetic order, or give one to a crystal that really has none."], "structure": {"cell": {"a": 5.924, "b": 7.843, "c": 6.232, "beta": 91.08}, "sites": [["Pb", "1a", 0, 0, 0], ["Mg", "1b", 0, 0.5, 0], ["Mn", "2l", 0.5, 0.2615, 0.5], ["Cl", "2m", 0.2789, 0, 0.6343], ["Cl", "2n", 0.2611, 0.5, 0.6652], ["Cl", "4o", 0.2479, 0.2801, 0.1674]], "relaxed_in": "r²SCAN+U+rVV10 (U = 1.7 eV on Mn)", "before_relaxation": {"source": "a calculated one from the Alexandria database", "space_group": "P2/m", "cell": {"a": 6.066, "b": 7.888, "c": 6.321, "beta": 91.16}, "sites": [["Pb", "1a", 0, 0, 0], ["Mg", "1b", 0, 0.5, 0], ["Mn", "2l", 0.5, 0.2616, 0.5], ["Cl", "2m", 0.2942, 0, 0.6453], ["Cl", "2n", 0.2771, 0.5, 0.6702], ["Cl", "4o", 0.2357, 0.2802, 0.1783]]}}, "values": {"formation_energy_eV_per_atom": -1.648, "energy_above_hull_meV_per_atom": 55, "band_gap_eV": 4.01, "gap_is_direct": false, "least_direct_gap_eV": 4.08, "density_g_per_cm3": 3.58, "volume_Å3_per_atom": 24.13, "magnetic_order": "antiferromagnetic", "kind_of_order_is_decided_in_this_method": true, "net_moment_μB_per_formula_unit": 0.0, "formation_energy_with_spin_orbit_eV_per_atom": -1.622, "band_gap_with_spin_orbit_eV": 3.48, "dimensions_of_bonding": 3, "is_polar": false, "nearest_neighbours_Å": {"Mg–Cl": 2.48, "Mn–Cl": 2.54, "Pb–Cl": 2.83}, "neighbours": {"Pb": "6 Cl (4 at 2.83 and 2 at 2.84 Å) [PbCl₆ octahedron, angles 78 to 102°]", "Mg": "6 Cl (4 at 2.48 and 2 at 2.62 Å) [MgCl₆ octahedron]", "Mn": "6 Cl (2 at 2.54, 2 at 2.57 and 2 at 2.58 Å) [MnCl₆ octahedron, angles 75 to 99°]", "Cl1": "2 Mn at 2.58 Å (105° apart) and 1 Pb at 2.84 Å", "Cl2": "2 Mn at 2.57 Å and 1 Mg at 2.62 Å", "Cl3": "1 Mg at 2.48 Å, 1 Mn at 2.54 Å and 1 Pb at 2.83 Å"}, "shortest_distances_of_other_pairs_Å": {"Mn–Mn": 3.74, "Pb–Mg": 3.92}, "lowest_mixture_of_other_formulas": [{"formula": "MnCl2", "space_group": "R-3m", "share_of_atoms": 0.5, "formation_energy_eV_per_atom": -1.635, "structure_is_from": "the Materials Project"}, {"formula": "MgCl2", "space_group": "R-3m", "share_of_atoms": 0.25, "formation_energy_eV_per_atom": -2.155, "structure_is_from": "the Materials Project"}, {"formula": "PbCl2", "space_group": "Pnma", "share_of_atoms": 0.25, "formation_energy_eV_per_atom": -1.389, "structure_is_from": "the Materials Project"}], "energy_above_that_mixture_meV_per_atom": 55}, "notes_on_the_results": {"notes": ["Through its 6 Cl, Pb shares edges with 2 Mg, and corners with 8 Mn. Through its 6 Cl, Mg shares edges with 2 Pb, and corners with 8 Mn. Through its 6 Cl, Mn shares edges with 2 Mn, and corners with 4 Pb and 4 Mg.", "Occupations of the d shells' natural orbitals, out of 1 for each spin, with U = 1.7 eV on Mn: Mn, majority 1.00 × 4, 0.99 and minority 0.09 × 2, 0.03, 0.02 × 2."]}, "run_times": {"relaxation_and_ground_state": ["The learned potential PET-OMat, first guess at the structure, which DFT may not use (12 atoms): 10 s on 4 vCPUs (Intel Xeon).", "r²SCAN+U+rVV10 single point, 4 runs (12 atoms, spin-polarised): from 16 s (36 k-points, light settings) to 26 s (36 k-points) on 4 vCPUs (Intel Xeon), summing to 84 s.", "r²SCAN+U+rVV10 single point, 18 runs (spin-polarised): from 7 s (24 atoms, 16 k-points, light settings) to 24 s (24 atoms, 75 k-points) on 16 vCPUs (Intel Xeon), summing to 3.6 min.", "r²SCAN+U+rVV10 relaxation (12 atoms, 36 k-points, spin-polarised, 6 steps): 15 s on 16 vCPUs (Intel Xeon).", "r²SCAN+U+rVV10 single point with band energies, 4 runs (24 atoms, spin-polarised): from 14 s (12 k-points, bands at 11 k-points) to 60 s (75 k-points, bands at 16 k-points) on 16 vCPUs (Intel Xeon), summing to 2.9 min.", "r²SCAN+U+rVV10+SOC single point with band energies, 2 runs (24 atoms, 12 k-points): 38 s (bands at 11 k-points) and 39 s (with a search for the band edges over many further k-points) on 16 vCPUs (Intel Xeon).", "Together these used 2.3 vCPU-hours."]}}